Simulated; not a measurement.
{"formula": "MnIrPtAl", "space_group": "I-4m2", "property": "orbital make-up of the electronic states", "method": {"name": "r²SCAN, with Löwdin's projections of the states", "program": "our DFT code", "known_error": "In our tests on 61 crystals, our DFT code and VASP agreed within 0.05 eV on a centre and 1 point on a share nine times in ten, but another choice of orbitals often changes a share by 10 to 60% of itself, and typically moves a centre by 0.1 eV, or by 0.3 for an early metal's d and 0.7 for a metal's p."}, "notes": ["Our DFT code projects the states on free atoms' orbitals, made orthogonal by Löwdin's method, and our own script averages over energy, so counts and shares are approximate.", "A shell's centre is the mean energy of the middle 80% of its filled states, over all its element's atoms, and its marks are the means around their 10% and 90% points. Its count includes its share of the bonds, so a formally empty shell has one too.", "Energies are from the Fermi level, and states are counted down to −12 eV, or −17 for Al 3p. A shell may have gaps between its marks, so its centre is a mean and needn't be a level. Weight in a distant band can pull a mark far out, and the centre too.", "Densities of states are of both spins, and are converged to about 5%, except beside narrow peaks and in dips. Those at the Fermi level are averaged over about 0.1 eV, so beside a steep edge they take in its tail.", "The rest of the states lies in shells that aren't named, such as most elements' outer s, or in no orbital, as between the atoms. Most metals' empty p shells aren't projected on, so their neighbours' counts and shares take in part of that weight.", "These states are calculated without spin–orbit coupling, which would split Ir 5d and Pt 5d.", "The remaining notes are on the crystal's structure and ground state.", "r²SCAN can give a metal moments that are too large, or that the real one lacks, and can choose the wrong order."], "caution": "The crystal's structure or ground state is in some doubt; see the notes after the results.", "values": {"filled_shells": {"Mn 3d": {"electrons_per_atom": 5.5, "centre_eV": -3.24, "lower_mark_eV": -5.6, "upper_mark_eV": -1.2}, "Ir 5d": {"electrons_per_atom": 8.2, "centre_eV": -3.11, "lower_mark_eV": -5.8, "upper_mark_eV": -1.1}, "Pt 5d": {"electrons_per_atom": 9.0, "centre_eV": -4.2, "lower_mark_eV": -6.2, "upper_mark_eV": -1.7}, "Al 3p": {"electrons_per_atom": 2.4, "centre_eV": -4.63, "lower_mark_eV": -7.6, "upper_mark_eV": -1.3}}, "states_at_the_fermi_level_per_eV_per_atom": 0.2, "mean_states_per_eV_per_atom_in_ranges_from_the_fermi_level": {"−1.5 to 0 eV": 0.59, "−0.3 to 0 eV": 0.18, "0 to 0.3 eV": 0.21, "0 to 1.5 eV": 0.42}, "shares_at_the_fermi_level_percent": {"Ir 5d": 30, "Mn 3d": 18, "Pt 5d": 17, "Al 3p": 16, "the rest": 18}, "states_at_the_fermi_level_per_eV_per_atom_of_its_element": {"Mn 3d": 0.14, "Ir 5d": 0.24, "Pt 5d": 0.13, "Al 3p": 0.13}}, "structure": {"cell": {"a": 4.067, "c": 6.829}, "sites": [["Mn", "2a", 0, 0, 0], ["Ir", "2c", 0, 0.5, 0.25], ["Pt", "2d", 0, 0.5, 0.75], ["Al", "2b", 0, 0, 0.5]], "relaxed_in": "r²SCAN", "starting_structure": "a calculated one from the Alexandria database"}, "ground_state": {"method": "r²SCAN", "program": "our DFT code", "energy_above_hull_meV_per_atom": 72, "magnetic_order": "antiferromagnetic"}, "notes_on_the_results": {"notes": ["Within 1.5 eV of the Fermi level the density of states, per eV and atom and averaged over about 0.1 eV, is highest (1.08) at −1.25 eV. Within 1.5 eV of the Fermi level it is lowest (0.18) at −0.15 eV.", "The remaining notes are on the crystal's structure and ground state.", "The crystal's relaxation began in space group F-43m with 4 atoms in the primitive cell, and didn't keep that symmetry.", "Against the structure on which the magnetic orders were first compared, the lowest one's relaxation strains the crystal by up to 11.3%."]}, "run_times": {"this_property": ["Our DFT code, r²SCAN single point with density of states (8 atoms, 405 k-points, 2,560-point k-mesh for the density of states, spin-polarised): 30 s on 16 vCPUs (Intel Xeon)."]}}